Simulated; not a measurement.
{"formula": "Ti2ZnC", "space_group": "P6_3/mmc", "property": "phonon-limited electrical resistivity", "method": {"name": "Harmonic phonons and their coupling to the electrons by linear response in r²SCAN, without spin–orbit coupling, and then the Boltzmann equation, whose result our own script scales to the converged plasma energy", "program": "dft", "known_error": "In our tests it gave 0.35 to 1.6 times the measured resistivities of 37 compounds, and typically 0.85 times."}, "notes": ["The mesh of phonons stands for a supercell 12 Å wide. The electrons' smearing of 0.4 eV, with which the phonons were calculated, can hide a weak charge-density wave. For the sums over the Fermi surface, the phonons and their coupling were interpolated onto a much denser mesh.", "The resistivity that is given without an axis is the inverse of the conductivity's mean over directions, the mean free path is a mean too, and the plasma energy a root mean square.", "The wire is a square one along the best of three directions at right angles, whose walls scatter every electron diffusely. Wires in other directions may differ: in our two tests on cubic metals, they gave up to 7% more in NiAl, and about twice as much in ReO₃.", "In our tests on 20 superconductors, λ in r²SCAN was typically 1.5 times the value inferred from experiment."], "caution": "Some of these results are doubtful; see the notes after them.", "structure": {"cell": {"a": 3.042, "c": 13.663}, "sites": [["Ti", "4f", "1/3", "2/3", 0.5846], ["Zn", "2c", "1/3", "2/3", 0.25], ["C", "2a", 0, 0, 0]], "relaxed_in": "r²SCAN", "starting_structure": "a calculated one from the Open Quantum Materials Database"}, "values": {"resistivity_300K_microohm_cm": 28, "resistivity_by_axis_300K_microohm_cm": {"a": 21, "c": 99}, "resistivity_rise_300K_percent_per_K": 0.38, "resistivity_77K_microohm_cm": 4.9, "resistivity_of_8nm_wire_along_best_of_three_axes_300K_microohm_cm": 28, "current_weighted_mean_free_path_300K_nm": 5.0, "drude_lifetime_300K_fs": 9.6, "electronic_thermal_conductivity_by_wiedemann_franz_300K_W_per_m_K": 26, "plasma_energy_eV": 4.2, "plasma_energy_by_axis_eV": {"a": 5.0, "c": 2.1}, "root_mean_square_fermi_speed_1e6_m_per_s": 0.44, "states_of_both_spins_at_fermi_level_per_eV_per_atom": 0.49, "electron_phonon_coupling_lambda": 0.43, "transport_electron_phonon_coupling": 0.54, "phonon_energy_below_which_half_of_the_transport_coupling_lies_meV": 10, "phonon_energy_below_which_half_of_the_resistivity_at_77K_lies_meV": 6.8}, "ground_state": {"method": "r²SCAN", "program": "dft", "energy_above_hull_meV_per_atom": 62, "magnetic_order": "none"}, "notes_on_the_results": {"notes": ["In μΩ cm, the resistivity is 1207 times the transport coupling, λ_tr, over the square of the plasma energy in eV, times 0.92 for how fully 300 K excites the phonons, and times 0.85 for the rest: the current favours the states that scatter least, and the bands change within kT of the Fermi level. The rise with temperature and the value at 77 K are by Ziman's formula, which at 77 K lay 10 to 80% above the full Boltzmann equation in our tests.", "The mean free path isn't scaled to the converged plasma energy, and its convergence with the mesh for the Fermi surface wasn't checked. With an eighth of the points on the mesh for the Fermi surface, the resistivity comes out within 1%, and the wire's differs by 1%. The full mesh's density of states is within 3% of the converged one. The phonons' own mesh wasn't refined. At q = (0, 0, 0.5) and q = (0.5, 0, 0.5) in the reciprocal axes of the cell that is given, where a distortion would double the primitive cell, the phonons are merely interpolated, so an instability there could be missed.", "The remaining notes are on the crystal's structure and ground state.", "Another structure of this formula, one from Alexandria in space group R-3m, lies 28 meV per atom below the crystal."]}, "run_times": {"this_property": ["r²SCAN single point (8 atoms, 128 k-points): 10 s on 4 vCPUs (Intel Xeon Platinum 8259CL).", "r²SCAN single point (8 atoms, 1,024 k-points): 6 s on 16 vCPUs (AMD EPYC).", "r²SCAN relaxation (8 atoms, 432 k-points, 2 steps): 3 s on one H100 GPU.", "r²SCAN DFPT electron–phonon coupling with its ground state, Boltzmann resistivity and Eliashberg equations (8 atoms, 432 k-points, 16-point q-mesh, 8,192-point fine k- and q-mesh): 21 min on 60 vCPUs (Intel Xeon).", "Together these used 21 vCPU-hours and 3 s of an H100."]}}